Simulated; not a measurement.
{"formula": "Cs3Mg2CdCl9", "space_group": "P-3m1", "property": "refractive index and optical absorption", "method": {"name": "r²SCAN+rVV10 by independent particles, moved to HSE06's gap, without excitons, local fields, phonons or spin–orbit coupling", "program": "dft", "known_error": "In our tests on 54 crystals with direct gaps over 1.2 eV, it missed the refractive index measured below the gap by 3% on average, while Abbe numbers were about a quarter too high, and absorption near the edge was often only half the measured."}, "notes": ["The onsets rest on HSE06's gap, which is too narrow in such halides, and leave out excitons, which lower a real edge and so take back part of that error. In our tests on five, that gap lay from 1.5 eV under the measured edge of absorption to 0.3 above it.", "The remaining notes are on the crystal's structure and ground state.", "The gap of a halide in r²SCAN+rVV10 is typically 25 to 35% too narrow, by our tests."], "values": {"refractive_index_at_long_wavelengths": 1.75, "electronic_permittivity": 3.05, "refractive_index_at_589_nm": 1.77, "birefringence_at_long_wavelengths": 0.0, "birefringence_at_589_nm": 0.0, "abbe_number": 45, "onset_of_direct_absorption_at_1_per_μm_eV": 4.92, "onset_above_band_gap_eV": 0.29, "onset_of_direct_absorption_at_10_per_μm_eV": 7.36, "direct_absorption_at_589_nm_per_μm": 0, "efficiency_of_an_ideal_solar_cell_0.5_μm_thick_by_direct_absorption_percent": 0.0}, "structure": {"cell": {"a": 7.208, "c": 8.835}, "sites": [["Cs", "1a", 0, 0, 0], ["Cs", "2d", "1/3", "2/3", 0.335], ["Mg", "2d", "1/3", "2/3", 0.8395], ["Cd", "1b", 0, 0, 0.5], ["Cl", "3e", 0.5, 0, 0], ["Cl", "6i", 0.1706, 0.8294, 0.6725]], "relaxed_in": "r²SCAN+rVV10", "starting_structure": "a calculated one from the Alexandria database"}, "ground_state": {"method": "r²SCAN+rVV10", "program": "dft", "energy_above_hull_meV_per_atom": 9, "magnetic_order": "none"}, "notes_on_the_results": {"notes": ["Every transition is moved up by 0.72 eV, which makes the least direct gap 4.79 eV, as in HSE06. The band gap in HSE06 is 4.63 eV, and without phonons nothing is absorbed between the two.", "The transition across r²SCAN+rVV10's least direct gap, at Γ, is forbidden or nearly so: its Kane energy 2|p|²/m is under 0.01 eV. The first transition at that point whose mean Kane energy is 1 eV or more lies 0.11 eV higher.", "Up to 12 eV, the mean ε₂, smoothed by 0.1 eV, has peaks of 0.53 at 6.2 eV, 5.0 at 9.5 eV and 4.4 at 10.4 eV."]}, "run_times": {"this_property": ["HSE06 single point with band energies (15 atoms, 18 k-points, bands at 2 k-points): 39 s on 16 vCPUs (Intel Xeon).", "r²SCAN+rVV10 single point with independent-particle optics (15 atoms, 4×4×4 k-mesh, 137 bands, k·p interpolation between the k-points): 2.7 min on 4 vCPUs (Intel Xeon).", "r²SCAN+rVV10 single point with independent-particle optics (15 atoms, 4×4×4 k-mesh, 1 k-point for the optics, 36 empty bands): 40 s on 4 vCPUs (Intel Xeon).", "Together these used 24 vCPU-minutes."]}}